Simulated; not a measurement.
{"series": "β-Hydride elimination from NMe2 in M(NMe2)(OMe)3, in the gas", "what_changes": "the central atom, M", "about": "These values are gathered from the members' own records, and the series may have further members that aren't given here. A pair of members is compared in the methods that have both. The methods disagree on it if two put it in opposite orders, each by more than any stated margin, and it's otherwise too close to tell if one is within that margin. Signs are counted likewise. A percentage is null where the mean size is within the margin. Agreement between methods doesn't show that they're right.", "quantities": [{"quantity": "the reaction's enthalpy at 298 K, in kJ/mol", "methods_and_checks": ["Single points, in Gaussian bases, on PBE0-D3(BJ) structures, with shared vibrational and spin–orbit terms. CCSD(T) is in a triple-zeta basis, with MP2's correction to quadruple zeta. A member may never have been made. The check that follows covers only the members that are marked as within it. On 16 measured enthalpies of reductive elimination (of H2, CH4, SiH4 or a halogen, mostly from groups 13 and 14), ωB97M-V is off by a mean of 11 kJ/mol (3.7%), and passes the marks that were set beforehand."], "members": [{"member": "Ti(NMe2)(OMe)3", "ωB97M-V": 178.1, "PBE0-D3(BJ)": 197.0, "r²SCAN-D4": 197.4, "ωB97M(2)": 186.7, "CCSD(T)": 186.8}, {"member": "Zr(NMe2)(OMe)3", "ωB97M-V": 182.5, "PBE0-D3(BJ)": 196.8, "r²SCAN-D4": 192.8, "ωB97M(2)": 186.3, "CCSD(T)": 184.6}, {"member": "Hf(NMe2)(OMe)3", "ωB97M-V": 179.6, "PBE0-D3(BJ)": 192.2, "r²SCAN-D4": 189.1, "ωB97M(2)": 184.3, "CCSD(T)": 183.8}, {"member": "Si(NMe2)(OMe)3", "note": "In PBE0-D3(BJ), the saddle keeps 1 stray imaginary mode, of up to 48i cm⁻¹, which pushing the atoms that way didn't remove.", "ωB97M-V": 170.0, "PBE0-D3(BJ)": 176.2, "r²SCAN-D4": 170.2, "ωB97M(2)": 167.1, "CCSD(T)": 164.5}], "agreement": {"margin": 4.0, "all methods": {"on_each_member's_sign": {"agree": 4, "disagree": 0}, "on_each_pair's_order": {"agree": 3, "disagree": 1, "too_close_to_tell": 2}}, "PBE0-D3(BJ) against ωB97M-V": {"on_each_member's_sign": {"agree": 4, "disagree": 0}, "on_each_pair's_order": {"agree": 3, "disagree": 0, "too_close_to_tell": 3}, "mean_difference": 13.0, "mean_absolute_difference_as_percent_of_the_mean_size": 7.3, "mean_absolute_difference_in_changes_between_members_as_percent_of_their_mean_size": 102.1}, "r²SCAN-D4 against ωB97M-V": {"on_each_member's_sign": {"agree": 4, "disagree": 0}, "on_each_pair's_order": {"agree": 3, "disagree": 1, "too_close_to_tell": 2}, "mean_difference": 9.83, "mean_absolute_difference_as_percent_of_the_mean_size": 5.5, "mean_absolute_difference_in_changes_between_members_as_percent_of_their_mean_size": 149.0}, "ωB97M(2) against ωB97M-V": {"on_each_member's_sign": {"agree": 4, "disagree": 0}, "on_each_pair's_order": {"agree": 3, "disagree": 0, "too_close_to_tell": 3}, "mean_difference": 3.55, "mean_absolute_difference_as_percent_of_the_mean_size": 2.8, "mean_absolute_difference_in_changes_between_members_as_percent_of_their_mean_size": 90.8}, "CCSD(T) against ωB97M-V": {"on_each_member's_sign": {"agree": 4, "disagree": 0}, "on_each_pair's_order": {"agree": 3, "disagree": 0, "too_close_to_tell": 3}, "mean_difference": 2.38, "mean_absolute_difference_as_percent_of_the_mean_size": 2.9, "mean_absolute_difference_in_changes_between_members_as_percent_of_their_mean_size": 114.6}}}, {"quantity": "the saddle point's enthalpy over the separate reactants at 298 K, in kJ/mol", "methods_and_checks": ["Single points, in Gaussian bases, on PBE0-D3(BJ) structures, with shared vibrational and spin–orbit terms. CCSD(T) is in a triple-zeta basis, with MP2's correction to quadruple zeta. A member may never have been made. The check that follows covers only the members that are marked as within it. A check on 9 measured activation energies (of β-hydride elimination from alkyls of B, Al and Ga, and of the decay of SiH4, Si2H6 and GeH4) missed its marks, as only 5 gave a saddle in PBE0. With ωB97M-V added for such saddles, 9 of the same cases give one, and ωB97M-V is off by a mean of 10 kJ/mol (6.3%), and most on Si2H6, whose saddle lies under its products. Its changes between like molecules are 83% off, and too few are clear for a verdict."], "members": [{"member": "Ti(NMe2)(OMe)3", "ωB97M-V": 184.6, "PBE0-D3(BJ)": 194.9, "r²SCAN-D4": 186.5, "ωB97M(2)": 188.5, "CCSD(T)": 187.1}, {"member": "Zr(NMe2)(OMe)3", "note": "In enthalpy the saddle lies below the separate products, so parting those takes more than this barrier.", "ωB97M-V": 167.9, "PBE0-D3(BJ)": 174.8, "r²SCAN-D4": 162.5, "ωB97M(2)": 171.5, "CCSD(T)": 169.6}, {"member": "Hf(NMe2)(OMe)3", "note": "In enthalpy the saddle lies below the separate products, so parting those takes more than this barrier.", "ωB97M-V": 174.2, "PBE0-D3(BJ)": 179.2, "r²SCAN-D4": 168.1, "ωB97M(2)": 176.5, "CCSD(T)": 177.9}, {"member": "Si(NMe2)(OMe)3", "note": "In PBE0-D3(BJ), the saddle keeps 1 stray imaginary mode, of up to 48i cm⁻¹, which pushing the atoms that way didn't remove.", "ωB97M-V": 329.7, "PBE0-D3(BJ)": 319.9, "r²SCAN-D4": 310.3, "ωB97M(2)": 332.1, "CCSD(T)": 332.8}], "agreement": {"margin": 4.0, "all methods": {"on_each_member's_sign": {"agree": 4, "disagree": 0}, "on_each_pair's_order": {"agree": 6, "disagree": 0}}, "PBE0-D3(BJ) against ωB97M-V": {"on_each_member's_sign": {"agree": 4, "disagree": 0}, "on_each_pair's_order": {"agree": 6, "disagree": 0}, "mean_difference": 3.1, "mean_absolute_difference_as_percent_of_the_mean_size": 3.7, "mean_absolute_difference_in_changes_between_members_as_percent_of_their_mean_size": 12.5}, "r²SCAN-D4 against ωB97M-V": {"on_each_member's_sign": {"agree": 4, "disagree": 0}, "on_each_pair's_order": {"agree": 6, "disagree": 0}, "mean_difference": -7.25, "mean_absolute_difference_as_percent_of_the_mean_size": 3.8, "mean_absolute_difference_in_changes_between_members_as_percent_of_their_mean_size": 13.0}, "ωB97M(2) against ωB97M-V": {"on_each_member's_sign": {"agree": 4, "disagree": 0}, "on_each_pair's_order": {"agree": 6, "disagree": 0}, "mean_difference": 3.05, "mean_absolute_difference_as_percent_of_the_mean_size": 1.4, "mean_absolute_difference_in_changes_between_members_as_percent_of_their_mean_size": 1.2}, "CCSD(T) against ωB97M-V": {"on_each_member's_sign": {"agree": 4, "disagree": 0}, "on_each_pair's_order": {"agree": 6, "disagree": 0}, "mean_difference": 2.75, "mean_absolute_difference_as_percent_of_the_mean_size": 1.3, "mean_absolute_difference_in_changes_between_members_as_percent_of_their_mean_size": 1.3}}}]}